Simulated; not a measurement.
{"formula": "SbTe3O8", "space_group": "Ia-3", "property": "electric field gradients and quadrupole couplings", "method": {"name": "r²SCAN", "program": "dft", "known_error": "In our tests on 74 crystals, none a known magnet or with a U, 83 quadrupole couplings lay typically 10% from the measured ones, but small ones can be far off, and in four salts with nearly degenerate d orbitals Fe's Mössbauer splittings were mostly 1.6 to 3 times too large."}, "notes": ["The gradients are for atoms at rest. Vzz is the tensor's principal value of largest size. A coupling is the size of eQVzz/h, for the isotope's tabulated quadrupole moment Q (Stone, IAEA, INDC(NDS)-0833, 2021). A site's number counts its element's sites in the structure's order.", "Spin–orbit coupling is left out, which can move the gradients at and beside Sb and Te. In our tests it moved some heavy elements' by next to nothing, and Bi's in Bi₂Se₃ by over half.", "The gradients are those of the magnetic state, whose order, uneven filling of the orbitals or slight distortion can give a site a gradient or an asymmetry that the structure's symmetry forbids. Where it makes a site's atoms differ, the largest is given. An NQR line leaves out the hyperfine field of that order, which would split it.", "The remaining notes are on the crystal's structure and ground state.", "Without a U, r²SCAN can turn an insulating oxide or halide with moments into a metal.", "r²SCAN can give a metal moments that are too large, or that the real one lacks, and can choose the wrong order."], "caution": "Some of these results are doubtful; see the notes after them.", "values": {"sites": {"Sb": {"Vzz_1e21_V_per_m2": -2.18, "asymmetry": 0.0, "Vzz_axis": "along ⟨111⟩", "isotope": "121Sb", "quadrupole_coupling_size_MHz": 28.6, "highest_NQR_line_MHz": 8.58}, "Te": {"Vzz_1e21_V_per_m2": -45.3, "asymmetry": 0.56}, "O1": {"Vzz_1e21_V_per_m2": -10.5, "asymmetry": 0.0, "isotope": "17O", "quadrupole_coupling_size_MHz": 6.52, "highest_NQR_line_MHz": 1.96}, "O2": {"Vzz_1e21_V_per_m2": 12.4, "asymmetry": 0.28, "isotope": "17O", "quadrupole_coupling_size_MHz": 7.68, "highest_NQR_line_MHz": 2.27}}}, "structure": {"cell": {"a": 11.406}, "sites": [["Sb", "8a", 0, 0, 0], ["Te", "24d", 0.201, 0, 0.25], ["O", "16c", 0.1636, 0.1636, 0.1636], ["O", "48e", 0.0685, 0.1403, 0.597]], "relaxed_in": "r²SCAN", "starting_structure": "a calculated one from the Materials Project"}, "ground_state": {"method": "r²SCAN", "program": "dft", "energy_above_hull_meV_per_atom": 76, "magnetic_order": "ferromagnetic", "kind_of_order_is_decided_in_this_method": false}, "notes_on_the_results": {"notes": ["Among the atoms of Sb, Vzz lies along 4 different directions.", "By Löwdin's projections, Sb's p orbital along the axis of Vzz holds 0.57 electrons, and the two across it 0.55 each on average. These counts move charge from anions to cations, so they compare only between sites with like neighbours, and to about 0.03 electron. In our tests an imbalance of under 0.2 electron followed the gradient poorly.", "At Te, O1 and O2, a coarser mesh of k-points may change the gradient by up to a quarter, or by 0.04 × 10²¹ V/m² where it is small.", "The remaining notes are on the crystal's structure and ground state.", "The magnetic order is undecided, since a rougher run with opposed spins, which are slight within the atomic spheres, ended near or below parallel spins and wasn't followed up.", "The ground state's Fermi level lies about 0.8 eV above a gap of about 2.0 eV, with 4 electrons between them for every 48 atoms."]}, "run_times": {"this_property": ["r²SCAN single point with electric field gradients, 2 runs (48 atoms, spin-polarised): 1.9 min (5×5×5 k-mesh) and 1.9 min (6×6×6 k-mesh) on 16 vCPUs (Intel Xeon).", "r²SCAN single point (48 atoms, 5×5×5 k-mesh, spin-polarised): 1.8 min on 16 vCPUs (Intel Xeon).", "Together these used 88 vCPU-minutes."]}}